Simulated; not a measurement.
{"formula": "K2MnI2Br4", "space_group": "C2/m", "property": "relaxed structure and formation energy", "method": {"name": "r²SCAN+U+rVV10 (U = 1.7 eV on Mn)", "program": "dft", "known_error": "On oxides and halides with a U in our tests, it missed measured formation enthalpies by 0.03 eV per atom and volumes by 2% on average. Its competing phases and elements may have used any of our builds. Put on one zero, their energies agreed within 0.13 meV per atom in nine of ten, but about one magnetic run in fifty ended in another state."}, "notes": ["A learned potential took the relaxation's first steps, and DFT finished it. No distortion of lower symmetry was looked for, except any that an order of spins or orbitals brings, so the crystal may be unstable against one.", "The hull is built from a list of measured and predicted phases of these elements, in the same method. Most of those were relaxed by a learned potential and then loosely by DFT, which in a few left the potential's cell as it was.", "The energies of the metals with a U, and of O₂, F₂ and Cl₂, each have a shift that is fitted to measured formation enthalpies.", "The states at the Fermi level are averaged over about 0.1 eV.", "The formation energy is relative to bcc K, Mn's fitted energy, solid I₂ and solid Br₂.", "Our list of phases has no other structure of this formula, so none was compared.", "r²SCAN+U+rVV10 can choose the wrong magnetic order, or give one to a crystal that really has none."], "caution": "Some of these results are doubtful; see the notes after them.", "values": {"formation_energy_eV_per_atom": -1.17, "energy_above_hull_meV_per_atom": 143, "band_gap_eV": 0.0, "states_at_fermi_level_per_eV_per_atom": 0.08, "unenhanced_sommerfeld_coefficient_mJ_per_K2_per_mol_of_atoms": 0.19, "density_g_per_cm3": 4.05, "volume_Å3_per_atom": 32.23, "magnetic_order": "ferromagnetic", "kind_of_order_is_decided_in_this_method": true, "net_moment_μB_per_formula_unit": 3.0, "formation_energy_with_spin_orbit_eV_per_atom": -1.172, "band_gap_with_spin_orbit_eV": 0.0, "states_at_fermi_level_with_spin_orbit_per_eV_per_atom": 0.12, "dimensions_of_bonding": 3, "is_polar": false, "nearest_neighbours_Å": {"Mn–Br": 2.49, "Mn–I": 2.76, "K–Br": 3.37}, "neighbours": {"K": "6 Br (2 at 3.37, 2 at 3.41 and 2 at 3.75 Å) and 3 I (1 at 3.54 and 2 at 3.75 Å) [2 more Br at 4.22 Å]", "Mn": "4 Br at 2.49 Å and 2 I at 2.76 Å [MnBr₄I₂ octahedron]", "I": "1 Mn at 2.76 Å and 3 K (1 at 3.54 and 2 at 3.75 Å)", "Br": "1 Mn at 2.49 Å and 3 K (1 at 3.37, 1 at 3.41 and 1 at 3.75 Å)"}, "lowest_mixture_of_other_formulas": [{"formula": "K4MnBr6", "space_group": "R-3c", "share_of_atoms": 0.407, "formation_energy_eV_per_atom": -1.795, "structure_is_from": "the Materials Project"}, {"formula": "KMnBr3", "space_group": "Pnma", "share_of_atoms": 0.37, "formation_energy_eV_per_atom": -1.572, "structure_is_from": "the Materials Project"}, {"formula": "I2", "share_of_atoms": 0.222}], "energy_above_that_mixture_meV_per_atom": 143}, "structure": {"cell": {"a": 12.163, "b": 7.409, "c": 7.968, "beta": 126.11}, "sites": [["K", "4i", 0.2558, 0, 0.76], ["Mn", "2a", 0, 0, 0], ["I", "4i", 0.2724, 0, 0.3315], ["Br", "8j", 0.041, 0.2371, 0.8206]], "relaxed_in": "r²SCAN+U+rVV10 (U = 1.7 eV on Mn)", "before_relaxation": {"source": "a calculated one from the Alexandria database", "space_group": "I4/mmm", "cell": {"a": 7.597, "c": 10.879}, "sites": [["K", "4d", 0, 0.5, 0.25], ["Mn", "2a", 0, 0, 0], ["I", "4e", 0, 0, 0.25], ["Br", "8h", 0.2287, 0.2287, 0]]}}, "notes_on_the_results": {"notes": ["The values with spin–orbit coupling rest on a further run, with no atom moved and the spins started along c. All the others leave it out. The coupling's change in the states at the Fermi level is only rough, above all near a band's edge, since its tetrahedra aren't corrected for the bands' curvature. The states vary steeply with energy near the Fermi level, so their average can be far from the density at that level itself.", "The crystal's relaxation began in space group I4/mmm with 9 atoms in the primitive cell, and didn't keep that symmetry.", "Occupations of the d shells' natural orbitals, out of 1 for each spin, with U = 1.7 eV on Mn: Mn, majority 1.00 × 3, 0.84, 0.79 and minority 0.25, 0.23, 0.06 × 2, 0.05.", "The electrons with a U may settle in several states, and this is the lowest that a search found in this cell.", "It has no gap, as the valence and conduction bands overlap, by at least 0.21 eV.", "With spin–orbit coupling it has no gap, as the valence and conduction bands, of both spins together, overlap by at least 0.31 eV. Without it there is none, as they overlap by at least 0.21 eV. The two overlaps come from different k-points, so a change in them needn't all be the coupling's.", "The crystal comes out as a metal with its U, which suits insulators: a U favours moments, and an order of charges or orbitals that would open a gap can be missed.", "In r²SCAN+U+rVV10, opposed spins were also started from a structure in which octahedra of Mn had been given a Jahn–Teller distortion. Of those two starts, the lowest that still had large spins opposed to each other relaxes to a state that is antiferromagnetic, and lies 100 meV per Mn above the ground state. From there, the ground state's own order relaxes to no clearly lower state.", "r²SCAN+U+rVV10 can leave a compound of trivalent Mn without a gap, and in another magnetic order, where the real one is an insulating antiferromagnet."]}, "run_times": {"relaxation_and_ground_state": ["The learned potential PET-OMat, first guess at the structure, which DFT may not use (9 atoms): 8 s on 4 vCPUs (AMD EPYC).", "r²SCAN+U+rVV10 single point, 21 runs (spin-polarised): from 10 s (9 atoms, 3×3×3 k-mesh) to 36 s (9 atoms, 36 k-points) on 4 vCPUs (Intel Xeon), summing to 7.6 min.", "r²SCAN+U+rVV10 single point, 27 runs (spin-polarised): from 7 s (9 atoms, 72 k-points, light settings) to 2.2 min (36 atoms, 128 k-points) on 16 vCPUs (Intel Xeon), summing to 15 min.", "r²SCAN+U+rVV10 search for the lowest filling of the orbitals, 2 runs (9 atoms, 2×2×2 k-mesh, spin-polarised, light settings): 41 s to 2.7 min each on 4 vCPUs (Intel Xeon).", "r²SCAN+U+rVV10 search for the lowest filling of the orbitals (36 atoms, 4 k-points, spin-polarised, light settings): 49 s on 16 vCPUs (Intel Xeon).", "r²SCAN+U+rVV10 relaxation, 11 runs (spin-polarised): from 13 s (9 atoms, 5×5×5 k-mesh, 3 steps) to 3.8 min (36 atoms, 36 k-points, 6 steps) on 16 vCPUs (Intel Xeon), summing to 17 min.", "r²SCAN+U+rVV10 single point with band energies, 5 runs (9 atoms, 300 k-points, spin-polarised): from 31 s (bands at 15 k-points) to 38 s (bands at 239 k-points) on 16 vCPUs (Intel Xeon), summing to 2.8 min.", "r²SCAN+U+rVV10 single point with density of states (9 atoms, 4×4×4 k-mesh, 8×8×8 k-mesh for the density of states, spin-polarised): 40 s on 16 vCPUs (Intel Xeon).", "r²SCAN+U+rVV10+SOC single point with density of states (9 atoms, 4×4×4 k-mesh, 8×8×8 k-mesh for the density of states): 58 s on 16 vCPUs (Intel Xeon).", "r²SCAN+U+rVV10+SOC single point with band energies (9 atoms, 4×4×4 k-mesh, bands at 13 k-points): 37 s on 16 vCPUs (Intel Xeon).", "r²SCAN+U+rVV10 single point, 6 runs (spin-polarised): from 7 s (9 atoms, 4×4×4 k-mesh, light settings) to 5.0 min (36 atoms, 80 k-points) on 16 vCPUs (Intel Xeon), summing to 6.5 min.", "r²SCAN+U+rVV10 relaxation, 3 runs (spin-polarised): from 92 s (18 atoms, 72 k-points, 9 steps) to 5.9 min (36 atoms, 40 k-points, 15 steps) on 16 vCPUs (Intel Xeon), summing to 10 min.", "Together these used 15 vCPU-hours."]}}